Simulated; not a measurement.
{"material": "amorphous Si₈₁N₁₉ at 2.413 g/cm³", "family": "covalent amorphous films", "design": {"base": "Si", "second": "N", "second_percent": 19, "third": null, "third_percent": 0, "fourth": null, "fourth_percent": 0, "packing": 97}, "nominal_atomic_percent": {"N": 19.0, "Si": 81.0}, "method": "Learned potentials (NEPs) cooled 6 melts of about 100 atoms (starting temperature 2700 to 3200 K) at 4.7 to 88 K/ps, at the design's density. Of several coolings of each, the amorphous one of lowest energy was annealed by the learned potential PET-MAD. The amorphous ones were 6 from NEP89. r²SCAN+rVV10 then relaxed each glass's atoms at 0 K. Springs hindered gas molecules from forming while it was hot, and where there is Si they also hinder any O from bonding to C or H. The density is an input. So fast a quench leaves far more dangling bonds than a real film has, and the composition may really crystallise or unmix. VASP then calculated the cells in r²SCAN+rVV10 at one k-point, without spin. A cell counts as relaxed if no force is over 0.15 eV/Å. A learned potential proposes how the ions follow a strain or a field, and directions in which it slides are pinned. That can leave one cell's modulus a fifth too high. The moduli are Voigt's averages, an upper bound. Neighbours are counted within 0.4 Å of the sum of their covalent radii but not across four-membered rings, and their means are over the atoms other than hydrogen. The mean bond length averages each kind of bond's median, and leaves out bonds to hydrogen. The formation energy is from the elements' crystals and molecules, whose runs had their own cutoff and k-meshes, with no correction. The electrons' responses are plain r²SCAN's. The spectrum is of independent electrons on a finer mesh, with the empty bands raised by HSE06's shift. The index is at 633 nm, from ε∞ in a finite field, with that spectrum's dispersion. A defect's absorption can pull a cell's index below √ε∞.", "check_against_measurements": {"summary": "Against measurements on deposited films, at their measured densities, this method's mean error, and its root-mean-square error in a change, were: Young's modulus 15% high and 31% (9 cases, and 4 with no value); index 31% high and 76% (10 cases, and 7 with no value); dielectric constant κ 4% low and 23% (13 cases, and 1 with no value). Over amorphous materials of all sorts, they were 1% high and 2% for 50 bond lengths, and 1% high and 13% for 53 coordination numbers. The index did no better than predicting no change. No formation energy or thermal conductivity was compared.", "properties": {"Young's modulus": {"bar": "missed, with an error in a change of 31%, against a bar of 22% and 143% for predicting no change", "least_change_taken_as_resolved": "37%"}, "dielectric constant κ": {"bar": "missed, with an error in a change of 23%, against a bar of 15% and 40% for predicting no change", "least_change_taken_as_resolved": "27%"}, "mean bond length": {"bar": "missed, with an error in a change of 2.7% among films, against a bar of 2% and 22% for predicting no change", "least_change_taken_as_resolved": "4%"}, "mean coordination number": {"bar": "missed, with an error in a change of 13% (15% among films), against a bar of 10% and 69% for predicting no change", "least_change_taken_as_resolved": "17%"}}, "failed": {"refractive index": "an error in a change of 76%, against a bar of 3.5% and 18% for predicting no change"}}, "density_g_per_cm3": {"mean": 2.413, "standard_error": 0.0, "cells": 6}, "youngs_modulus_gpa": {"mean": 135.213, "standard_error": 0.375, "cells": 6}, "mean_coordination": {"mean": 3.787, "standard_error": 0.015, "cells": 6}, "mean_bond_length_angstrom": {"mean": 2.189, "standard_error": 0.003, "cells": 6}, "formation_energy_ev_per_atom": {"mean": -0.106, "standard_error": 0.007, "cells": 6}, "pressure_gpa": {"mean": -1.463, "standard_error": 0.276, "cells": 6}, "reuss_lower_bound_on_youngs_modulus_gpa": 133.446, "neighbours": {"N": {"Si": {"number": 3.0, "median_distance_angstrom": 1.76}}, "Si": {"N": {"number": 0.702, "median_distance_angstrom": 1.76}, "Si": {"number": 3.269, "median_distance_angstrom": 2.373}}}, "notes_on_the_results": {"remarks": ["Cell 1 gave no response to a field. Its ε∞ was very uneven or far too large, as a level in the gap can make it, and is left out.", "Cell 2 gave no response to a field. Its gap in r²SCAN is under 0.25 eV, which is too narrow for a finite field.", "Cell 4 gave no response to a field. Its gap in r²SCAN is under 0.25 eV, which is too narrow for a finite field.", "HSE06's highest filled and lowest empty levels at Γ, which may be a defect's, lie 0.66, 0.52, 0.93, 0.57 eV apart in the cells. It puts the six levels on each side of the gap 0.39 eV further apart, on average, than r²SCAN does."]}, "run_times": ["melt and quenches on learned NEPs in LAMMPS, and an anneal on PET-MAD-S 1.6, 6 runs (97 to 104 atoms): 3,453 to 4,203 s each on 4 vCPUs (AMD EPYC).", "r²SCAN+rVV10 relaxation in VASP, 6 runs (97 to 104 atoms): 457 to 1,343 s each on 16 vCPUs (AMD EPYC).", "r²SCAN response to a field in VASP, 2 runs (103 to 104 atoms): 2,621 to 5,636 s each on 16 vCPUs (AMD EPYC).", "r²SCAN+rVV10 force constants in VASP, 2 runs (103 to 104 atoms): 867 to 957 s each on 16 vCPUs (AMD EPYC).", "r²SCAN+rVV10 elastic constants in VASP, 6 runs (97 to 104 atoms): 906 to 2,067 s each on 16 vCPUs (AMD EPYC, Intel Xeon).", "HSE06 levels in VASP, 4 runs (97 to 104 atoms): 115 to 143 s each on 16 vCPUs (AMD EPYC).", "r²SCAN optical spectrum in VASP, 4 runs (97 to 104 atoms): 624 to 806 s each on 16 vCPUs (AMD EPYC).", "r²SCAN response to a field in VASP, with no result, 2 runs: 86 to 274 s each on 16 vCPUs (AMD EPYC)."]}